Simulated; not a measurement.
{"formula": "MgSnAsP", "space_group": "I2_12_12_1", "property": "point defect", "of": {"defect": "Cr on Sn's site"}, "method": {"name": "r²SCAN+rVV10 supercell at one k-point, searched from several starting structures in PBEsol, corrected for its size, and set against HSE06's band edges", "program": "VASP 6.6.1, with our DFT code for the band edges and the permittivity, and pydefect 0.10.1 for the correction", "known_error": "Twenty-nine levels of Ti to Cu, nearly all in tetrahedral semiconductors, were 0.2 eV from measured ones on average, but both in gaps of over 3.5 eV were 0.8 too high; formation energies were 0.5 eV off for Schottky and Frenkel pairs, nearly all in halides, and a like calculation of neutral oxygen vacancies was 0.8 eV off."}, "notes": ["Charges from +2 to −4 were calculated, in a supercell of 48 atoms whose images lie 11.1 Å apart. There, at one mean-value k-point, away from Γ, VASP relaxed 37 defect structures with PBEsol, and then, with r²SCAN+rVV10, the best at each charge that the defect held. A relaxation stops, often at its first step in the second functional, once it is predicted to gain under 4 meV more in the first or 8 meV in the second, and that gain is counted. One that runs out of steps may have up to 50 meV left. The size correction (after Kumagai and Oba) uses a static permittivity of 10.9 to 11.8 by axis.", "Where Cr has a partly filled d or f shell, its levels are less sure, since r²SCAN misplaces such a shell.", "The remaining notes are on the crystal's structure and ground state.", "The gap in r²SCAN+rVV10 is typically 20 to 30% too narrow, by our tests."], "caution": "Some of these results are doubtful; see the notes after them.", "structure": {"cell": {"a": 5.934, "b": 6.011, "c": 11.674}, "sites": [["Mg", "4c", 0, 0.25, 0.1169], ["Sn", "4c", 0, 0.25, 0.6235], ["As", "4a", 0.7562, 0, 0.25], ["P", "4b", 0.25, 0.9916, 0]], "relaxed_in": "r²SCAN+rVV10", "starting_structure": "a calculated one from the Open Quantum Materials Database"}, "values": {"host_band_gap_eV": 1.71, "stable_charges": [1, 0, -1], "transition_levels": [{"charges": "+1/0", "above_valence_band_eV": 0.1, "below_conduction_band_eV": 1.61}, {"charges": "0/-1", "above_valence_band_eV": 1.14, "below_conduction_band_eV": 0.57}], "formation_energy_with_fermi_level_at_valence_band_top_eV": {"+2": 2.33, "+1": 1.77, "0": 1.88, "-1": 3.02, "-2": 4.81, "-3": 7.18}, "formation_energy_with_fermi_level_in_mid_gap_eV": 1.88, "growth_for_these_energies": {"favours_the_defect": "most", "chemical_potentials_from_elements_at_0_K_eV": {"Cr": -0.98, "Sn": -0.02}, "in_equilibrium_with": ["solid Mg₃P₂ from the Materials Project", "solid MgP₄ from the Materials Project", "solid MgSnAs₂ from the Materials Project", "solid CrP from the Materials Project"]}, "unpaired_electrons": {"+1": 1, "0": 2, "-1": 3}, "capture_of_a_carrier": {"charge_before": -1, "captures": "hole", "zero_phonon_line_eV": 1.14, "relaxation_energy_eV": 0.17, "mean_phonon_energy_meV": 27, "huang_rhys_factor": 6.3, "classical_barrier_to_nonradiative_capture_eV": 1.37, "emission_peak_if_radiative_eV": 0.97, "emission_width_at_300_K_eV": 0.23}}, "ground_state": {"method": "r²SCAN+rVV10", "program": "our DFT code", "energy_above_hull_meV_per_atom": 3, "magnetic_order": "none"}, "notes_on_the_results": {"notes": ["Aligned by the mean electrostatic potential, HSE06's valence-band top lies 0.22 eV below r²SCAN+rVV10's, and its conduction-band bottom 0.11 eV above r²SCAN+rVV10's, whose gap is 1.38 eV with the supercell's settings. These values leave out spin–orbit coupling, which narrows the ground state's gap by 0.04 eV. Unless it is said below, a deep level stays put while those edges move, so its depth changes by that edge's shift.", "At a charge of +1, with one unpaired electron and 71% of the atoms' spin on one Cr, it has 2 P at 2.27 Å and 2 As at 2.35 Å, where Sn had 2 P at 2.53 Å and 2 As at 2.60 Å. At a charge of 0, with two unpaired electrons and 83% of the atoms' spin on one Cr, it has 2 P at 2.31 Å and 2 As at 2.40 Å, where Sn had 2 P at 2.53 Å and 2 As at 2.60 Å. At a charge of −1, with three unpaired electrons and 87% of the atoms' spin on one Cr, it has 2 P at 2.36 Å and 2 As at 2.44 Å, where Sn had 2 P at 2.53 Å and 2 As at 2.60 Å.", "These energies put the crystal 3 meV per atom above its competing phases of other formulas, which is within the functional's error, so it is taken as level with them, which narrows the chemical potentials' range or fixes them.", "At a charge of −1 the defect can capture a hole from the valence-band top, which frees 1.14 eV. The atoms then move, by 2.7 amu^½ Å in mass-weighted distance, and give 0.17 eV to phonons, so the emission peaks at 0.97 eV. Of that relaxation, 0.04 eV is the correction for the cell's size, mostly for the ions' polarisation beyond it. The motion and its forces are only those within the cell. By the forces that set off that motion, the phonons' mean energy is 27 meV, and so the Huang–Rhys factor is 6.3. That makes the band 0.16 eV wide at half its height in the cold, and 0.23 eV at 300 K. The two states' parabolas cross 1.4 eV up, which is the classical barrier to capture without light. Any error in HSE06's gap passes into these energies. Stiff modes rule the phonons' mean energy, so the Huang–Rhys factor is a lower bound. This isn't the light of a transition within Cr's own d or f shells, which wasn't calculated. In our tests in GaN, this method's emission peaks were 0.15 to 0.9 eV too low.", "With the Fermi level at the valence-band top, the formation energy is 10.40 eV at a charge of −4. By these runs that charge is never stable, and in a larger cell the defect may not keep it.", "At a charge of +2, where it isn't stable, the last carriers may be the band's own, which only so small a cell holds near the defect. The size correction reaches 1.6 eV, so the energy at a charge of −3 is less sure. The level (+1/0) lies inside r²SCAN's own valence band, and would leave the gap if it moved with that edge to HSE06's. The level (+1/0) lies so near the valence-band top that the charge +1 may not be stable. Only the nearest neighbours are listed, so longer bonds may be left out."]}, "run_times": {"this_property": ["Our DFT code, r²SCAN single point, 2 runs (8 atoms): 4 s (48 k-points) and 14 s (200 k-points) on 4 vCPUs.", "Our DFT code, r²SCAN single point with band energies, 3 runs (8 atoms): from 5 s (5×5×5 k-mesh, bands at 4 k-points) to 22 s (48 k-points, bands at 76 k-points) on 4 vCPUs, summing to 41 s.", "Our DFT code, HSE06 single point with band energies (8 atoms, 75 k-points, bands at 3 k-points): 69 s on 16 vCPUs (AMD EPYC).", "Our DFT code, r²SCAN DFPT Γ-point phonons, permittivity and Born charges with their ground state (8 atoms, 135 k-points, 540-point k-mesh for the density and further k-points of its own for the field's response): 82 s on 16 vCPUs (AMD EPYC).", "pydefect, finite-size charge corrections, 37 runs: 2 to 4 s each on 4 vCPUs (AMD EPYC), summing to 93 s.", "Its runs, timed or not, include those on the perfect crystal, and any on an element, but not those behind its hull of competing phases."]}}